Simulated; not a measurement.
{"step": "Ru(Cp)* → Ru(cyclo[CCHCHCHCH])* + H*", "abbreviations": {"Cp": "cyclopentadienyl, C5H5"}, "face": "Ru(0001)", "about": "Part of a network of reactions for the thermal atomic layer deposition of Ru on itself. The slab was cut from the crystal at rev-vdW-DF2's lattice (a = 2.711, c = 4.276 Å), and is 6.4 Å thick, with its lowest 50% of atoms held. In rev-vdW-DF2's tests of this slab with Cl, CO and an adatom, a finer k-mesh than the energies' moved an energy of adsorption by up to 0.01 eV (0.5%), a wider cell (where the site was the same) by 0.01 eV (0.6%), and more held layers by 0.07 eV (3.3%), where the percentages are of those energies' mean size.", "method": "Plane-wave PAW DFT in our DFT code. rev-vdW-DF2 made the structures and vibrations, from starts that learned potentials proposed, and r²SCAN+rVV10, optB88-vdW and RPBE are single points on those structures. optB88-vdW is close kin to rev-vdW-DF2, so their agreement shows little, and RPBE has no dispersion, so it binds large fragments too weakly. A star marks what is adsorbed. Each fragment is alone in its cell on a clean face, where a film that grows is crowded and rough. Energies are electronic, with no zero-point energy unless they say so. The slab is Ru64, with its lowest 32 atoms held, in a cell of 1.02 nm² by 25 Å, with a dipole correction. Its k-mesh is 2×2 shifted for structures and 3×3 shifted for energies, which are extrapolated from a Gaussian smearing of 0.2 eV. Each energy had a search for lower electronic states. rev-vdW-DF2's also tested for a magnet, and the other methods have spin only where it found one. Wavenumbers are with the slab held still, so by the reduced mass the stretch of a bond to one of its atoms is too low, by up to about half where that atom is much the lighter. Reactants and products are each at their lowest found, and apart, from runs that aren't among those timed here. Atoms count as bonded within 1.22 times the sum of their covalent radii plus 0.1 Å, and hollows of different stacking aren't told apart.", "search": "The learned potential PET-MAD began 18 scans and 40 guesses with the bonds half made, and refined the lowest, which it also tried at 24 other places. DFT tried 2 of the lowest paths, and a lower one may exist. Moves between sites and conformers are taken to be faster than the step. One calculator jumped between all these structures, which is the likely cause of any warning on its trajectory's energy.", "known_errors": ["Against 15 barriers of small molecules on Ru, Rh, Ir and NiAl, derived from measurements (three are those of functionals that match molecular beams, one of them RPBE), the mean absolute error was 0.41 eV (46% of the mean size) in rev-vdW-DF2, 0.50 (55%) in r²SCAN+rVV10, 0.35 (39%) in optB88-vdW and 0.16 (18%) in RPBE. On average rev-vdW-DF2 put the 7 from the gas 0.56 eV (77%) too low, the 5 splittings on the surface 0.29 eV (31%) too low and the 3 recombinations 0.28 eV (22%) too high. In rev-vdW-DF2, 29 differences between them of over 0.2 eV (0.87 on average) were 58% off, and 86% had the right sign. So rev-vdW-DF2 missed our pass mark (0.2 eV and 25%, with differences under 50% off and 85% right in sign). RPBE met it. Trends between faces are barely tested. No measured case had a halogen, a precursor or a large ligand, or was on Mo or a silicide.", "In all 26 whole reactions that were checked against tabulated enthalpies (of metal halides, carbonyls and RuO₄), all four methods put the way from the gaseous precursor to the film too far uphill, by a mean 1.6 to 1.9 eV a molecule (47% to 57% of the mean size). Their spread doesn't show this error, and how it's shared among the steps is unknown.", "A random 162 steps were searched again on PET-MAD alone, about three times as hard and from another seed. In rev-vdW-DF2 its top was over 0.1 eV lower (about 14% of a typical barrier) in 24, and that much higher in 11. Only 10 of the lower ones were converged saddles that lead to the products, and those were at most 0.5 eV lower.", "As a test of the program alone, VASP made r²SCAN+rVV10 single points on the same structures for 1099 steps of smaller fragments without spin. Its barriers differed from our DFT code's by a mean 0.004 eV (0.6% of their mean size), and by at most 0.03."], "outcome": "The top is a saddle that was converged on DFT's forces, with a negative curvature along its mode. DFT relaxations from its two sides gave the structures before and after it. Those could stop at 0.05 eV/Å, so either may be a shelf and no true minimum.", "top_above_the_reactants_eV": {"rev-vdW-DF2": 0.96, "r²SCAN+rVV10": 0.98, "optB88-vdW": 1.08, "RPBE": 1.27, "range": "0.31 eV, 29% of their mean size (0.12 eV without RPBE)"}, "reaction_energy_eV": {"rev-vdW-DF2": -0.18, "r²SCAN+rVV10": -0.27, "optB88-vdW": 0.02, "RPBE": 0.57, "range": "0.84 eV, 323% of their mean size (0.29 eV without RPBE)", "signs": "differ, but only by RPBE's"}, "rates": {"about": "By transition-state theory, at kT/h over the highest in free energy of the top and the two sides, with no tunnelling, diffusion or count of equivalent paths. Where two fragments meet, a constant is per site, and is to be multiplied by both coverages. The adsorbate's atoms vibrate harmonically on a rigid slab, with imaginary modes and those under 50 cm⁻¹ raised to that, which understates the entropy of what is loosely bound.", "°C": [200, 300, 400], "forward": {"rev-vdW-DF2_zero_point_change_to_the_top_eV": -0.17, "rev-vdW-DF2_prefactor_over_the_top_at_300_°C_per_s": "4.2e+11", "log10_rate_constant_per_s": {"rev-vdW-DF2": [3.2, 4.7, 5.8], "r²SCAN+rVV10": [3.0, 4.5, 5.6], "optB88-vdW": [1.9, 3.7, 4.9], "RPBE": [-0.1, 2.0, 3.5], "range": [3.3, 2.7, 2.3], "range_without_RPBE": [1.3, 1.0, 0.9]}}, "backward": {"rev-vdW-DF2_zero_point_change_to_the_top_eV": 0.02, "rev-vdW-DF2_prefactor_over_the_top_at_300_°C_per_s": "1.8e+13", "log10_rate_constant_per_s": {"rev-vdW-DF2": [0.9, 3.1, 4.7], "r²SCAN+rVV10": [-0.3, 2.1, 3.8], "optB88-vdW": [1.7, 3.8, 5.2], "RPBE": [5.5, 6.9, 7.9], "range": [5.8, 4.8, 4.1], "range_without_RPBE": [2.0, 1.7, 1.4]}}}, "in_rev-vdW-DF2": {"apart": {"Ru(Cp)*": "Ru to 3 Ru", "Ru(cyclo[CCHCHCHCH])*": "Ru to 3 Ru; C to 1 Ru (×5)", "H*": "H to 3 Ru"}, "along_the_path": {"before": {"eV_against_the_top_on_the_structures_mesh": -0.95, "parting_C8–H9_Å": 1.09, "bonded": "Ru to 3 Ru"}, "top": {"eV_against_the_top_on_the_structures_mesh": 0.0, "parting_C8–H9_Å": 1.51, "bonded": "Ru to 3 Ru; C to 1 Ru; H to 1 Ru"}, "after": {"eV_against_the_top_on_the_structures_mesh": -0.52, "parting_C8–H9_Å": 2.75, "bonded": "Ru to 3 Ru; C to 1 Ru; H to 3 Ru"}}, "at_the_top": {"bonds_to_the_slab_Å": {"Ru1–Ru(s)": [2.42, 2.56, 2.56], "C8–Ru(s)": [2.12], "H9–Ru(s)": [1.68]}, "own_bonds_Å": {"Ru1–C2": 2.25, "Ru1–C4": 2.25, "C2–C4": 1.43, "Ru1–C6": 2.25, "C4–C6": 1.43, "Ru1–C8": 2.27, "C6–C8": 1.46, "Ru1–C10": 2.25, "C2–C10": 1.43, "C8–C10": 1.46}, "bader_charge_e": -0.07, "bader_charges_e": {"Ru1": 0.26, "C2": -0.1, "C4": -0.1, "C6": -0.1, "C8": -0.2, "C10": -0.1}, "work_function_eV": {"clean": 5.3, "with_it": 4.3}, "d_band_centre_of_the_bonded_atoms_when_clean_eV": -1.46, "largest_move_of_a_slab_atom_Å": 0.23, "wavenumbers_cm-1": "772i 72 101 109 156 183 219 319 325 355 439 533 572 768 788 800 801 842 859 981 1012 1042 1080 1151 1256 1310 1362 1380 1766 3111 3113 3137 3151", "structure_Å": "Ru1 0.00 0.00 1.91; C2 0.72 -0.81 3.89; H3 1.36 -0.23 4.55; C4 -0.71 -0.81 3.89; H5 -1.35 -0.24 4.55; C6 -1.15 -1.69 2.85; H7 -2.19 -1.93 2.64; C8 0.00 -2.25 2.15; H9 0.01 -3.72 1.81; C10 1.16 -1.68 2.84; H11 2.20 -1.92 2.62; Ru(s) 1.45 -0.86 -0.01; Ru(s) 0.00 1.57 0.07; Ru(s) -1.45 -0.87 -0.01; Ru(s) 0.00 -3.15 0.23"}}, "doubts": ["Some of these results are doubtful; see the notes after them."], "notes_on_the_results": {"doubts": ["Ru(cyclo[CCHCHCHCH])* has a ring that lies on the slab, and holds its Ru by only one carbon, so it's well on the way to splitting."]}, "run_times": ["a search for a fragment's poses with the learned potential PET-MAD (75 atoms): 239 s on 16 vCPUs (AMD EPYC).", "a search for a step's saddles with the learned potential PET-MAD (75 atoms): 305 s on 16 vCPUs (AMD EPYC).", "rev-vdW-DF2 search for a saddle and its ends in our DFT code, with the learned potential PET-MAD choosing the steps (75 atoms): 532 s on 16 vCPUs (AMD EPYC).", "rev-vdW-DF2 relaxation of a slab in our DFT code (64 atoms): 29 s on 16 vCPUs (AMD EPYC).", "rev-vdW-DF2 single point on a slab in our DFT code, with a search for lower electronic states, 3 runs (64 to 75 atoms): 18 to 319 s each on 16 vCPUs (AMD EPYC).", "r²SCAN+rVV10 single point on a slab in our DFT code, with a search for lower electronic states, 2 runs (64 to 75 atoms): 115 to 136 s each on 16 vCPUs (AMD EPYC).", "optB88-vdW single point on a slab in our DFT code, with a search for lower electronic states, 2 runs (64 to 75 atoms): 35 to 52 s each on 16 vCPUs (AMD EPYC).", "RPBE single point on a slab in our DFT code, with a search for lower electronic states, 2 runs (64 to 75 atoms): 31 to 36 s each on 16 vCPUs (AMD EPYC).", "rev-vdW-DF2 force constants of an adsorbate by finite differences in our DFT code, 2 runs (75 atoms): 358 to 458 s each on 16 vCPUs (AMD EPYC)."]}